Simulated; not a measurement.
{"formula": "HfTe2S6", "space_group": "C2/m", "property": "spin–orbit splittings at the band edges", "method": {"name": "r²SCAN with spin–orbit coupling", "program": "dft", "known_error": "In our tests on 11 semiconductors with no atom heavier than tellurium, r²SCAN's split-off energies were typically 5% under the measured ones (in Carrier and Wei, arXiv:cond-mat/0403409), while its gaps are usually too narrow, and its spin splittings have had only one test against measurement (Sakano et al., arXiv:1205.3005)."}, "notes": ["The bands, and so the gap, were made self-consistent with spin–orbit coupling, with no atom moved.", "The crystal has an inversion, which with time reversal keeps every level twofold, so no band's spins are split.", "Coordinates of k are in the reciprocal axes of the conventional cell.", "The remaining notes are on the crystal's structure and ground state.", "Without spin–orbit coupling, a narrow gap in r²SCAN+rVV10 of a compound of Sb, Te, Hg or Tl can be too wide as well as too narrow."], "values": {"r²SCAN_gap_without_the_coupling_eV": 1.12, "r²SCAN_gap_with_the_coupling_eV": 1.03, "valence_top_at": "zone-boundary point k = (0, 0, 0.5)", "conduction_bottom_at": "near k = (0.33, 0, −0.17)", "valence_spin_splitting_meV": 0, "valence_spin_splitting_coefficient_α_eV_Å": 0, "conduction_spin_splitting_meV": 0, "conduction_spin_splitting_coefficient_α_eV_Å": 0}, "structure": {"cell": {"a": 12.118, "b": 3.73, "c": 10.611, "beta": 114.05}, "sites": [["Hf", "2a", 0, 0, 0], ["Te", "4i", 0.3336, 0, 0.6697], ["S", "4i", -0.0057, 0, 0.2369], ["S", "4i", 0.3361, 0, 0.4152], ["S", "4i", 0.3402, 0, 0.9191]], "relaxed_in": "r²SCAN+rVV10", "starting_structure": "a calculated one from the Alexandria database"}, "ground_state": {"method": "r²SCAN+rVV10", "program": "dft", "energy_above_hull_meV_per_atom": 82, "magnetic_order": "none"}, "notes_on_the_results": {"notes": ["Without the coupling, neither edge is a threefold level that lies clear of the other bands, so no split-off energy is given."]}, "run_times": {"this_property": ["r²SCAN single point, 2 runs (9 atoms): 8 s (36 k-points) and 15 s (180 k-points) on 4 vCPUs (AMD EPYC).", "r²SCAN single point with band energies, 4 runs (9 atoms, 36 k-points): from 7 s (bands at 11 k-points) to 19 s (bands at 102 k-points) on 4 vCPUs (AMD EPYC), summing to 48 s.", "r²SCAN+SOC single point with band energies (9 atoms, 36 k-points, with a search for the band edges over many further k-points): 10 s on 16 vCPUs (AMD EPYC).", "Together these used 7.4 vCPU-minutes."]}}